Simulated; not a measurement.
{"formula": "Ti5Mn4Al", "space_group": "P4/mmm", "property": "optical response and colour of a metal", "method": {"name": "r²SCAN", "program": "dft", "known_error": "In our tests on 21 metals, its reflectance near 633 nm missed the measured one by 4 percentage points in the median, but by 19 to 28 in copper, TiN and AuAl₂, and in an earlier test by 38 in VN."}, "notes": ["The spectrum is that of independent particles, without local fields or spin–orbit coupling. The free electrons' damping isn't calculated, but taken as 0.1 eV. The transitions between bands are smeared by 0.1 eV, and their lifetimes, which would smooth peaks and dips, are left out.", "A reflectance is a flat surface's at normal incidence, and the colour is that of its mirror reflection in daylight. They and ε are means over polarisations. The film is free-standing and has that mean ε, and the sunlight is AM1.5G. The sphere is far smaller than the wavelength, and a value for a range is a mean over photon energy. The dip is the lowest clear local minimum from 390 to 750 nm, and its place is only rough.", "These are the figures of the magnetic order that is given, and can change much with that order. The plasma energy and colour can be far off if the moments are false.", "The lowest plasmon is taken as the first energy at which ε₁ rises through zero with an ε₂ under 2, or under 5 if that zero is sharp. The strongest peak of energy loss can lie far higher. Over 8 eV ε₁ often grazes zero, so the plasmon can be many eV wide, and another zero could have counted. Its energy hasn't been tested against measurement.", "The remaining notes are on the crystal's structure and ground state.", "r²SCAN can give a metal moments that are too large, or that the real one lacks, and can choose the wrong order."], "caution": "The crystal's structure or ground state is in some doubt; see the notes after the results.", "values": {"unscreened_plasma_energy_of_free_electrons_eV": 3.53, "least_unscreened_plasma_energy_over_polarisations_eV": 2.2, "polarisation_of_plasmon_and_onset": "across c", "lowest_plasmon_eV": 16.23, "interband_onset_eV": null, "reflectance_percent": {"450 nm": 52, "550 nm": 53, "633 nm": 54, "650 nm": 54}, "permittivity_at_633_nm": {"ε1": 7.5, "ε2": 26}, "dip_in_reflectance": {"wavelength_nm": 460, "reflectance_percent": 52}, "interband_ε2": {"0.5 eV": 39, "0.75 eV": 36, "1 eV": 37, "1.25 eV": 27, "1.5 eV": 25, "2 eV": 25, "3 eV": 25, "5 eV": 9.1}, "colour_CIELAB": {"L*": 78, "a*": 0, "b*": 1, "C*": 1}, "sunlight_absorbed_by_an_opaque_piece_percent": 44, "daylight_through_a_10_nm_film_percent": 18, "width_of_hyperbolic_range_eV": 0.0, "absorption_of_a_small_sphere_in_water_um2_per_um3": {"400 to 700 nm": 9.5, "700 to 1350 nm": 4.5}, "mean_interband_ε2_from_800_to_2500_nm": 32}, "structure": {"cell": {"a": 3.037, "c": 15.271}, "sites": [["Ti", "1a", 0, 0, 0], ["Ti", "2g", 0, 0, 0.2019], ["Ti", "2g", 0, 0, 0.386], ["Mn", "2h", 0.5, 0.5, 0.098], ["Mn", "2h", 0.5, 0.5, 0.2991], ["Al", "1d", 0.5, 0.5, 0.5]], "relaxed_in": "r²SCAN", "starting_structure": "a calculated one from the Alexandria database"}, "ground_state": {"method": "r²SCAN", "program": "dft", "energy_above_hull_meV_per_atom": 22, "magnetic_order": "ferrimagnetic", "kind_of_order_is_decided_in_this_method": false}, "notes_on_the_results": {"notes": ["The free electrons' plasma energy is 3.53 eV (4.0 across c and 2.2 along c). The plasmon is given for light polarised across c, where the crystal conducts best. That polarisation's ε₁ first rises through zero at 0.77 eV, but with an ε₂ of 35 that is too damped to count as a plasmon. The lowest zero that is sharp, or has little loss, is the plasmon at 16.23 eV.", "Up to 8 eV, the mean ε₂ of the transitions between bands has a local peak of 5.0 at 7.3 eV. For light polarised across c, the ε₂ of the transitions between bands is already over 1 at 0.3 eV, the lowest energy that is looked at, so no onset is given. A clear window, in which it stays under 1 just above the plasmon, is looked for only where the plasmon lies under 5 eV.", "The absorption of a small sphere of it in water has no strong, clear peak between 0.5 and 5 eV, but rises to 46 μm² per μm³ by 5 eV. The sphere's plasmon needs ε₁ near −3.5 and a small ε₂.", "From 0.50 eV to 0.77 eV, ε₁ is negative for one polarisation and positive for another, and that is the widest of several such stretches. But to count as hyperbolic it has to be larger in size than ε₂ in both, and no such range is 0.05 eV wide. Within that stretch it comes nearest at 0.61 eV, where ε is −18 + 38i across c and 20 + 41i along c.", "The remaining notes are on the crystal's structure and ground state.", "The magnetic order is undecided, since the lowest states are too close to rank with confidence."]}, "run_times": {"this_property": ["r²SCAN single point with independent-particle optics (10 atoms, 676 k-points, 338-point k-mesh for the optics, 153 bands, k·p interpolation between the k-points, spin-polarised): 55 s on 16 vCPUs (AMD EPYC)."]}}